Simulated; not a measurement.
{"formula": "Cs2TlRhBr6", "space_group": "Fm-3m", "property": "Bader charges", "method": {"name": "r²SCAN+rVV10, with Bader's analysis of the density", "program": "our DFT code", "known_error": "In our tests on over 100 crystals, our DFT code's and VASP's mean charges of an element differed by 0.01 e in the median, and by about 0.3 e at most, in perchlorates, where our DFT code's match a calculation with all the electrons."}, "notes": ["A Bader charge is not an oxidation state: in a salt it's usually smaller, and in an alloy it also counts how the atoms share the space.", "Our own script averages the atoms' charges, and gives any maximum of the density on a bond between two like atoms of a non-metal or metalloid to those atoms.", "The values leave out spin–orbit coupling.", "The remaining notes are on the crystal's structure and ground state.", "In our tests on compounds of Rh, Ir, Pd, Pt or Au with oxygen or a halogen, the gap in r²SCAN+rVV10 was typically 30 to 50% narrower than HSE06's, which may itself be too wide.", "With spin–orbit coupling a gap in r²SCAN+rVV10 is usually too narrow, so it needn't be nearer the real one than the gap without."], "values": {"mean_charges_e": {"Cs": 0.86, "Tl": 0.73, "Rh": 0.71, "Br": -0.53}, "mean_basin_volumes_Å3": {"Cs": 39.9, "Tl": 26.9, "Rh": 14.7, "Br": 36.1}}, "structure": {"cell": {"a": 11.058}, "sites": [["Cs", "8c", 0.25, 0.25, 0.25], ["Tl", "4a", 0, 0, 0], ["Rh", "4b", 0.5, 0.5, 0.5], ["Br", "24e", 0.2742, 0, 0]], "relaxed_in": "r²SCAN+rVV10", "starting_structure": "a calculated one from the Alexandria database"}, "ground_state": {"method": "r²SCAN+rVV10", "program": "our DFT code", "energy_above_hull_meV_per_atom": 13, "magnetic_order": "none"}, "run_times": {"this_property": ["Our DFT code, r²SCAN+rVV10 single point with Bader charges (10 atoms, 5×5×5 k-mesh): 12 s on 4 vCPUs (AMD EPYC)."]}}